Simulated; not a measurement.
{"formula": "BaTb2S4", "space_group": "Pnma", "property": "point defect", "of": {"defect": "interstitial S"}, "method": {"name": "HSE06 supercell at one k-point, with the atoms held where r²SCAN+rVV10 left them after a search in PBEsol, and corrected for its size", "program": "VASP 6.6.1, with our DFT code for the band gap and the permittivities, and pydefect 0.10.1 for the correction"}, "notes": ["Charges from +2 to −2 were calculated, in a supercell of 84 atoms whose images lie 12.1 Å apart. There, at one mean-value k-point, away from Γ, VASP relaxed 16 defect structures with PBEsol, and then, with r²SCAN+rVV10, the best at each charge that the defect held. A relaxation stops, often at its first step in the second functional, once it is predicted to gain under 4 meV more in the first or 8 meV in the second, and that gain is counted. One that runs out of steps may have up to 50 meV left. The size correction (after Kumagai and Oba) uses a static permittivity of 13.7 to 15.5 by axis.", "Only its likeliest places were calculated, so a lower one may have been missed. Only the nearest neighbours are listed, so longer bonds may be left out.", "The remaining notes are on the crystal's structure and ground state.", "Tb is calculated as trivalent, with its 4f electrons held in the core, so their moment and levels are left out. Its PAW file is pslibrary's, regenerated with an added f projector that was set by agreement with VASP.", "The gap in r²SCAN+rVV10 is usually too narrow, but the 4f levels that are left out, above all Pr's and Tb's, can really lie inside a wide gap, and make the real one narrower still."], "caution": "Some of these results are doubtful; see the notes after them.", "structure": {"cell": {"a": 12.22, "b": 4.044, "c": 14.525}, "sites": [["Ba", "4c", 0.2432, 0.25, 0.1614], ["Tb", "4c", 0.0697, 0.25, 0.392], ["Tb", "4c", 0.0781, 0.25, 0.8979], ["S", "4c", 0.0808, 0.25, 0.5781], ["S", "4c", 0.2916, 0.25, 0.8345], ["S", "4c", 0.3737, 0.25, 0.5229], ["S", "4c", 0.4791, 0.25, 0.2827]], "relaxed_in": "r²SCAN+rVV10", "starting_structure": "a calculated one from the Materials Project"}, "values": {"host_band_gap_eV": 2.58, "stable_charges": [2, 0, -2], "transition_levels": [{"charges": "+2/0", "above_valence_band_eV": 0.3, "below_conduction_band_eV": 2.28}, {"charges": "0/-2", "above_valence_band_eV": 2.15, "below_conduction_band_eV": 0.42}]}, "ground_state": {"method": "r²SCAN+rVV10", "program": "our DFT code", "energy_above_hull_meV_per_atom": 0, "magnetic_order_without_4f_moments": "none"}, "notes_on_the_results": {"notes": ["VASP then ran HSE06 on six of the defect's structures and on the perfect cell, with the atoms held. Those are the states that were stable in r²SCAN or might become so, and the hybrid hasn't tested any other charge. The valence-band top is the perfect cell's highest level, moved by r²SCAN's step from its k-point to the true top, and the gap of 2.6 eV is HSE06's by our DFT code. The 4f electrons of Tb are held in the core, so any band edge, level or trapping that they would bring is left out.", "As the Fermi level rises through the gap, the defect's charge goes from +2 to 0, then −2. (+2/0) lies 0.30 eV above the valence-band top and 2.28 eV below the conduction-band bottom. It takes more than one electron at once (negative U), and there the charge +1 lies 0.21 eV higher. (0/−2) lies 2.15 eV above the valence-band top and 0.42 eV below the conduction-band bottom. It takes more than one electron at once (negative U), and there the charge −1 lies 0.14 eV higher.", "Counting from the valence-band top, the study from r²SCAN+rVV10's energies, in the same gap, has (+2/0) at 0.31 eV; (0/−2) at 2.09 eV.", "At a charge of −2, it has 3 Tb at 2.66 Å, 5 S at 2.84 to 3.22 Å and 1 Ba at 2.90 Å, and one S atom has moved 0.8 Å away from it. At a charge of 0, it has 1 S at 2.07 Å, and one S atom has moved 0.9 Å away from it. At a charge of +2, it has 2 S at 2.10 to 2.18 Å.", "That near the valence-band top, and at so high a charge, (+2/0) may not lie in the gap at all, given the error of the correction for the cell's size.", "HSE06 often makes so wide a gap too narrow, by a few tenths of an eV or, in the widest, by over 2 eV, so levels may lie further from one edge or both than is given, and one just inside the true gap may be missed."], "on_the_method": {"known_error": "This sort of defect wasn't checked systematically, but donors' levels deeper than 0.1 eV were 0.3 eV from measured ones on average, and anion vacancies' 0.5 eV."}}, "run_times": {"this_property": ["Our DFT code, r²SCAN single point (28 atoms, 12 k-points): 29 s on 4 vCPUs (Intel Xeon).", "Our DFT code, r²SCAN single point (28 atoms, 81 k-points): 12 s on 16 vCPUs (Intel Xeon).", "Our DFT code, r²SCAN single point with band energies (28 atoms, 12 k-points, bands at 45 k-points): 22 s on 16 vCPUs (Intel Xeon).", "Our DFT code, r²SCAN single point with band energies, 2 runs (28 atoms, bands at 4 k-points): 35 s (24 k-points) and 40 s (12 k-points) on 4 vCPUs (Intel Xeon).", "Our DFT code, HSE06 single point (28 atoms, 12 k-points): 2.6 min on 32 vCPUs (Intel Xeon).", "Our DFT code, r²SCAN DFPT Γ-point phonons, permittivity and Born charges with their ground state (28 atoms, 24 k-points, 160-point k-mesh for the field's response in a reduced basis): 34 min on 16 vCPUs (Intel Xeon).", "pydefect, finite-size charge corrections, 27 runs: 2 to 6 s each on 4 vCPUs (AMD EPYC), summing to 70 s.", "Its runs, timed or not, include those on the perfect crystal, and the semilocal search for the defect's structures."]}}